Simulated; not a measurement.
{"formula": "Ba2Y2O5", "space_group": "C2/m", "property": "electric field gradients and quadrupole couplings", "method": {"name": "r²SCAN", "program": "dft", "known_error": "In our tests on 74 crystals, 83 quadrupole couplings of various elements lay typically 10% from the measured ones, and within 25% four times in five, though small ones can be far off."}, "notes": ["The gradients are for atoms at rest. Vzz is the tensor's principal value of largest size. A coupling is the size of eQVzz/h, for the isotope's tabulated quadrupole moment Q (Stone, IAEA, INDC(NDS)-0833, 2021). A site's number counts its element's sites in the structure's order.", "The remaining notes are on the crystal's structure and ground state.", "The gap in r²SCAN is typically 20 to 30% too narrow, by our tests."], "caution": "Some of these results are doubtful; see the notes after them.", "values": {"sites": {"Ba": {"Vzz_1e21_V_per_m2": 8.11, "asymmetry": 0.28, "isotope": "137Ba", "quadrupole_coupling_size_MHz": 46.3, "highest_NQR_line_MHz": 23.4}, "Y": {"Vzz_1e21_V_per_m2": 2.66, "asymmetry": 0.27}, "O1": {"Vzz_1e21_V_per_m2": -1.62, "asymmetry": 0.76, "Vzz_axis": "at 68° to its shortest bond (to Y)", "isotope": "17O", "quadrupole_coupling_size_MHz": 1.0, "highest_NQR_line_MHz": 0.275}, "O2": {"Vzz_1e21_V_per_m2": 1.6, "asymmetry": 0.95, "Vzz_axis": "along b", "isotope": "17O", "quadrupole_coupling_size_MHz": 0.99, "highest_NQR_line_MHz": 0.264}, "O3": {"Vzz_1e21_V_per_m2": -1.41, "asymmetry": 0.23, "Vzz_axis": "along b", "isotope": "17O", "quadrupole_coupling_size_MHz": 0.872, "highest_NQR_line_MHz": 0.259}}}, "structure": {"cell": {"a": 12.346, "b": 4.299, "c": 7.082, "beta": 123.71}, "sites": [["Ba", "4i", 0.3702, 0, 0.0214], ["Y", "4i", 0.1125, 0, 0.4132], ["O", "2a", 0, 0, 0], ["O", "4i", 0.1133, 0, 0.7265], ["O", "4i", 0.3442, 0, 0.6188]], "relaxed_in": "r²SCAN", "starting_structure": "a calculated one from the Alexandria database"}, "ground_state": {"method": "r²SCAN", "program": "dft", "energy_above_hull_meV_per_atom": 56, "magnetic_order": "none"}, "notes_on_the_results": {"notes": ["By Löwdin's projections, O1's p orbital along the axis of Vzz holds 1.69 electrons, and the two across it 1.66 each on average; O2's p orbital along the axis of Vzz holds 1.66 electrons, and the two across it 1.67 each on average; O3's p orbital along the axis of Vzz holds 1.68 electrons, and the two across it 1.67 each on average. These counts move charge from anions to cations, so they compare only between sites with like neighbours, and to about 0.03 electron. In our tests an imbalance of under 0.2 electron followed the gradient poorly.", "Where the asymmetry is near 1, Vzz's sign and axis say little.", "The remaining notes are on the crystal's structure and ground state.", "Another structure of this formula, one built by analogy in space group Pbam, lies 5 meV per atom below the crystal."]}, "run_times": {"this_property": ["r²SCAN single point with electric field gradients (9 atoms, 270 k-points): 19 s on 4 vCPUs (Intel Xeon).", "r²SCAN single point (9 atoms, 270 k-points): 11 s on 4 vCPUs (AMD EPYC).", "Together these used 2.0 vCPU-minutes."]}}